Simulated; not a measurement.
{"formula": "PbNi(SeO3)2", "space_group": "Cmc2_1", "property": "magnetic ordering temperature, exchange couplings and magnons", "method": {"name": "r²SCAN+U (U = 2.4 eV on Ni) fit to collinear orders' energies, with a classical Monte Carlo", "program": "The DFT code and UppASD 6.0.2", "known_error": "On oxides and fluorides with a U it was mostly too low, and came within a quarter of the measured ordering temperature for 7 of 9 in our first test but only 1 of 11 in a second, where it gave 0.1 to 2 times the measured one, and it was far too high for a ferromagnetic iodide."}, "notes": ["These values belong to the calculated collinear order, which may well not be the real one, and another order would have others.", "The couplings are from the energies of collinear orders, with the relaxed crystal held. 14 runs were made, in cells of up to 40 atoms. The k-meshes have 15 to 30 points.", "The model leaves out anisotropy, which can hold a collinear order against a small gain.", "The Curie–Weiss temperature is much rougher than an ordering temperature, and can have the wrong sign where couplings compete.", "A coupling's neighbours are the number of such pairs that an atom of its first site has, on average.", "With the same couplings, quantum spins S would have mean-field and Curie–Weiss temperatures (S + 1)/S times as large as these classical ones.", "With a U the couplings and magnons may still be too strong. Classical spins order too low, which can hide that in the temperature.", "The values leave out spin–orbit coupling.", "The remaining notes are on the crystal's structure and ground state.", "A real form can lie above another if it is made at high pressure or temperature. DFT can also misrank two forms, as r²SCAN puts rutile above anatase, and hcp Co above bcc.", "In our tests on oxides of divalent Mn or Ni, the gap in r²SCAN with a U was mostly too narrow, by up to 1.8 eV.", "With spin–orbit coupling a gap in r²SCAN+U is usually too narrow, so it needn't be nearer the real one than the gap without.", "r²SCAN+U can choose the wrong magnetic order, or give one to a crystal that really has none."], "caution": "Some of these results are doubtful; see the notes after them.", "structure": {"cell": {"a": 5.479, "b": 9.211, "c": 11.519}, "sites": [["Pb", "4a", 0, 0.1727, 0], ["Ni", "4a", 0, 0.1665, 0.3164], ["Se", "4a", 0, 0.1693, 0.6607], ["Se", "4a", 0, 0.4864, 0.853], ["O", "4a", 0, 0.0633, 0.7814], ["O", "4a", 0, 0.35, 0.4208], ["O", "8b", 0.2286, 0.3962, 0.9266], ["O", "8b", 0.2477, 0.2791, 0.6849]], "relaxed_in": "r²SCAN+U (U = 2.4 eV on Ni)", "starting_structure": "a measured one from the Crystallography Open Database"}, "values": {"neel_temperature_K": null, "mean_field_temperature_K": null, "curie_weiss_temperature_K": -14, "model_keeps_the_order": false, "magnon_bandwidth_meV": null, "mean_spins_with_what_they_induce_μB": {"Ni": 2.0}, "chief_couplings": [{"pair": "Ni–Ni", "distance_Å": 5.36, "neighbours": 4, "spins": "half opposed", "J_meV": -0.37}, {"pair": "Ni–Ni", "distance_Å": 5.48, "neighbours": 2, "spins": "opposed", "J_meV": -0.99}, {"pair": "Ni–Ni", "distance_Å": 6.53, "neighbours": 2, "spins": "parallel", "J_meV": 0.01}, {"pair": "Ni–Ni", "distance_Å": 6.56, "neighbours": 4, "spins": "half opposed", "J_meV": -0.03}, {"pair": "Ni–Ni", "distance_Å": 8.42, "neighbours": 2, "spins": "opposed", "J_meV": 0.0}]}, "ground_state": {"method": "r²SCAN+U", "program": "dft", "energy_above_hull_meV_per_atom": 6, "magnetic_order": "antiferromagnetic"}, "notes_on_the_results": {"notes": ["They are fitted to E = −Σ J e·e over pairs of unit vectors, so a positive J favours parallel spins. There are 5 couplings, out to 8.4 Å, which take in those of longer bonds. The fit misses the energies by 0.00 meV per spin, where those energies span 2.8 meV per spin.", "All of one atom's couplings add up to: Ni +1.99 meV. In such a sum each counts as positive where it favours this order. In the model, parallel spins lie 2.8 meV per spin above this order, with the structure held.", "Cooled in UppASD, the model ends in a spiral or canted state, 0.07 meV per spin below this order. That gain is 6.7% of the cooled state's energy. In that state the Ni–Ni pairs at 5.36 Å that are parallel in this order have a mean cosine of −0.14, and the Ni–Ni pairs at 5.36 Å that are opposed in this order have a mean cosine of −0.26.", "In a classical Monte Carlo (UppASD) the cooled state orders at 2.1 K, against 8.2 K in mean field. Since that state isn't the collinear order that was calculated, neither of its temperatures is given as a value. In one direction its order has next to no stiffness, since its layers or chains are hardly coupled or since couplings cancel, and a lone layer or chain of such spins never quite orders. So the Monte Carlo's figure is only an estimate: the temperature at which the order spreads across the finite sample that was simulated, or across one of its layers. Whether and where the real crystal orders would depend on its anisotropy and on quantum fluctuations, which are left out.", "The remaining notes are on the crystal's structure and ground state.", "The crystal lies 6 meV per atom above another structure of this formula, a measured one (COD 4342415) in space group Pnma.", "The ground state's band edges weren't searched for again with spin–orbit coupling, so its gap with that may be too wide."]}, "run_times": {"this_property": ["r²SCAN+U single point, 11 runs (40 atoms, spin-polarised): from 17 s (15 k-points) to 30 s (24 k-points) on 16 vCPUs (AMD EPYC), summing to 4.0 min.", "r²SCAN+U single point, 3 runs (spin-polarised): from 38 s (20 atoms, 30 k-points) to 66 s (40 atoms, 15 k-points) on 4 vCPUs (AMD EPYC), summing to 2.4 min.", "UppASD, classical Heisenberg Monte Carlo temperature scan with the model's ground state (4 spins and 28 couplings per cell, supercells of some thousands of spins): 90 s on 16 vCPUs (AMD EPYC).", "Together these used 98 vCPU-minutes."]}}